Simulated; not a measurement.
{"formula": "NaMoF4", "space_group": "P2_1/c", "property": "a calculation that gave no result", "of": {"calculation": "magnetocrystalline anisotropy", "settings": {"functional": "r2SCAN", "self-consistent": false}}, "method": {"name": "magnetocrystalline anisotropy, for the crystal as relaxed in r²SCAN+U (U = 2.7 eV on Mo)", "program": "dft"}, "notes": ["The remaining notes are on the crystal's structure and ground state.", "The gap in r²SCAN+U may be too narrow, but a U on Mo or W can also open a gap in a crystal that is really a metal.", "r²SCAN+U can choose the wrong magnetic order, or give one to a crystal that really has none."], "caution": "The crystal's structure or ground state is in some doubt; see the notes after the results.", "structure": {"cell": {"a": 7.949, "b": 5.56, "c": 7.712, "beta": 99.43}, "sites": [["Na", "4e", 0.1533, 0.2412, 0.3565], ["Mo", "4e", 0.3293, 0.7453, 0.1938], ["F", "4e", 0.1051, 0.5762, 0.192], ["F", "4e", 0.2106, 0.0504, 0.1043], ["F", "4e", 0.3264, 0.6041, 0.9419], ["F", "4e", 0.4354, 0.0796, 0.805]], "relaxed_in": "r²SCAN+U (U = 2.7 eV on Mo)", "starting_structure": "a guess, made by putting other elements into another crystal's structure, and relaxing or resizing it with learned potentials"}, "ground_state": {"method": "r²SCAN+U", "program": "dft", "energy_above_hull_meV_per_atom": 0, "magnetic_order": "antiferromagnetic"}, "notes_on_the_results": {"notes": ["The anisotropy is not settled, since second variation couldn't be solved, and self-consistent runs alone aren't made for an order of so low a symmetry. The finest k-mesh has 36 points, with a smearing of 0.05 eV.", "The remaining notes are on the crystal's structure and ground state.", "The crystal's relaxation moved far from the starting structure."]}, "run_times": {"this_calculation": ["r²SCAN single point with force-theorem magnetic anisotropy, stopped by an error (24 atoms, 36 k-points, spin-polarised): 74 s on 16 vCPUs (Intel Xeon).", "r²SCAN single point (24 atoms, 36 k-points, spin-polarised): 28 s on 16 vCPUs (Intel Xeon).", "pymatgen, Ewald sums of magnetic dipoles: 1 s on 4 vCPUs (AMD EPYC).", "Together these used 27 vCPU-minutes."]}}